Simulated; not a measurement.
{"material": "amorphous Sm₂O₃ on GaN", "family": "amorphous insulators on GaN and silicon carbide", "design": {"channel": "GaN", "host": "Sm", "guest": null, "share": 0.1, "nitrogen": 0}, "what": "one cell of amorphous Sm₂O₃", "formula": "Sm38O57", "method": "Quenched from the melt with the learned potential PET-MAD, which also gave the vibrations, and relaxed with its cell in r²SCAN (our DFT code). The gap with vibrations is from one snapshot, so its difference from the gap at rest is noisy. A gap is at Γ. It passes over one filled level for every 20 anions, and up to as many empty ones that are spread over fewer than ten atoms. The optical permittivity is from r²SCAN in VASP.", "check_against_measurements": {"summary": "Barriers for holes were compared with 18 photoemission values from three groups, mostly of simple oxides on GaN. A change of insulator within one group's values was 0.63 eV off, against 1.03 eV for predicting no change, but among the metal oxides alone it was hardly better than predicting no change. Barriers for electrons failed the same check (1.6 eV off, no better than no change), and oxynitrides, the interface's own dipole and the other properties are unchecked.", "properties": {"barrier for holes": {"bar": "missed, with an error in a change of 0.63 eV, where 0.5 was allowed and predicting no change gives 1.03", "least_change_taken_as_resolved": "0.65 eV"}}, "failed": {"barrier for electrons": "an error in a change of 1.63 eV, against a bar of 0.50 and 1.60 for predicting no change"}}, "known_limit": "Against 12 measured cases on GaN and SiC, ten of this method's conduction edges were within about 0.8 eV, as often high as low. MgO's was about 3 eV too low, and that of an oxide of Al and Ti 1.5 eV too high. So a change in the barrier for electrons between insulators was no better than predicting none. Where our DFT code holds a lanthanide's 4f shell in the core, it uses pslibrary's PAW files with an added f projector. That projector was set by agreement with VASP, so a repeat in VASP isn't wholly independent.", "caveats": ["The learned potential treated Sm as Y. DFT has Sm with its 4f shell in the core, so the edges leave out any 4f levels.", "By our own rule, a cell is partly crystallised if its cations' strongest Bragg peak is over half a perfect crystal's. Glassy ones have 0.15 to 0.4 of it, and some lie between.", "The hybrid's gaps of these glasses can miss those of real films by about 2 eV either way. Silica's is 9.9 eV against a measured 8.9 (Afanas'ev and Stesmans, 2000), and MgO's barriers on GaN are 2.3 eV for holes and 0.1 for electrons, against a measured 1.2 and 2.8 (Supardan and colleagues, 2019)."], "quench_ps": 14.1, "partly_crystallised": true, "density_g_cm3": 6.974, "optical_permittivity_zz": 3.921, "gap_ev": {"r2scan": 2.689, "hse06": 3.549, "dielectric_dependent_pbe0": 4.311, "dielectric_dependent_pbe0_with_vibrations": 4.33}, "cations": {"Sm": {"anions_around": 5.921, "median_bond_angstrom": 2.347}}, "largest_force_left_ev_angstrom": 0.043, "structure_from_learned_potential": {"lattice_angstrom": [[11.354, 0.0, 0.0], [0.0, 11.354, 0.0], [0.0, 0.0, 11.354]], "sites_fractional": [["O", 0.8847, 0.2618, 0.8125], ["Sm", 0.3781, 0.4713, 0.1264], ["O", 0.6212, 0.7497, 0.2581], ["O", 0.5981, 0.0824, 0.8377], ["Sm", 0.9788, 0.4079, 0.7136], ["O", 0.8617, 0.5525, 0.6334], ["O", 0.2513, 0.6797, 0.7918], ["O", 0.9016, 0.6676, 0.3408], ["O", 0.3404, 0.8452, 0.093], ["O", 0.0061, 0.7411, 0.859], ["O", 0.7819, 0.7283, 0.9897], ["O", 0.9039, 0.5051, 0.8703], ["O", 0.9135, 0.8358, 0.5274], ["Sm", 0.7651, 0.8072, 0.3644], ["Sm", 0.5176, 0.9116, 0.1901], ["Sm", 0.7887, 0.0819, 0.2054], ["O", 0.7622, 0.4381, 0.4152], ["Sm", 0.6441, 0.3892, 0.269], ["O", 0.3742, 0.1263, 0.9265], ["O", 0.1763, 0.9915, 0.4704], ["Sm", 0.8862, 0.2858, 0.423], ["Sm", 0.2707, 0.2835, 0.858], ["Sm", 0.062, 0.9887, 0.3023], ["Sm", 0.1898, 0.4475, 0.3811], ["O", 0.3073, 0.1703, 0.6885], ["Sm", 0.7043, 0.2116, 0.7526], ["O", 0.2873, 0.5942, 0.2991], ["O", 0.527, 0.5374, 0.2339], ["O", 0.7189, 0.2142, 0.3357], ["O", 0.2518, 0.289, 0.466], ["Sm", 0.5225, 0.1883, 0.0251], ["Sm", 0.9293, 0.5346, 0.2086], ["O", 0.5177, 0.9658, 0.5934], ["Sm", 0.2581, 0.0201, 0.0528], ["O", 0.7426, 0.8332, 0.7403], ["O", 0.2423, 0.3552, 0.2145], ["Sm", 0.348, 0.202, 0.2836], ["Sm", 0.8718, 0.9536, 0.6685], ["O", 0.3893, 0.8356, 0.3261], ["O", 0.494, 0.2999, 0.1911], ["O", 0.882, 0.9111, 0.2268], ["O", 0.7586, 0.4736, 0.1349], ["Sm", 0.6263, 0.0967, 0.4721], ["Sm", 0.0931, 0.5658, 0.9442], ["O", 0.8942, 0.1964, 0.0673], ["O", 0.1856, 0.1109, 0.2231], ["Sm", 0.837, 0.3661, 0.9845], ["Sm", 0.3625, 0.9303, 0.4793], ["Sm", 0.47, 0.6592, 0.3762], ["O", 0.4153, 0.0748, 0.1561], ["O", 0.6431, 0.6923, 0.4928], ["Sm", 0.0703, 0.2604, 0.1605], ["O", 0.4572, 0.4929, 0.5026], ["Sm", 0.3899, 0.7466, 0.9394], ["Sm", 0.5706, 0.7831, 0.6528], ["O", 0.0035, 0.2747, 0.5747], ["Sm", 0.9426, 0.8267, 0.0499], ["O", 0.2608, 0.6108, 0.0398], ["Sm", 0.8137, 0.6607, 0.8089], ["Sm", 0.6639, 0.5092, 0.5635], ["O", 0.1399, 0.1797, 0.9808], ["O", 0.0496, 0.0227, 0.7225], ["Sm", 0.6724, 0.9142, 0.9215], ["O", 0.0121, 0.4237, 0.0673], ["Sm", 0.9668, 0.6525, 0.512], ["Sm", 0.1487, 0.1487, 0.5792], ["Sm", 0.6382, 0.6472, 0.0993], ["Sm", 0.1417, 0.8371, 0.7687], ["Sm", 0.5258, 0.4551, 0.8491], ["O", 0.377, 0.4176, 0.7283], ["O", 0.4421, 0.1401, 0.4434], ["O", 0.0113, 0.4002, 0.3211], ["O", 0.9594, 0.148, 0.3066], ["Sm", 0.9799, 0.119, 0.8993], ["O", 0.3859, 0.7458, 0.5643], ["O", 0.6639, 0.9737, 0.3383], ["Sm", 0.4224, 0.0213, 0.7772], ["O", 0.5601, 0.8109, 0.0349], ["O", 0.1081, 0.9012, 0.1328], ["O", 0.7742, 0.1011, 0.6015], ["O", 0.6276, 0.5938, 0.7419], ["Sm", 0.3038, 0.5806, 0.6403], ["O", 0.6537, 0.3232, 0.9136], ["O", 0.4984, 0.5813, 0.9851], ["O", 0.2662, 0.9207, 0.869], ["O", 0.1357, 0.5605, 0.5438], ["Sm", 0.2163, 0.733, 0.18], ["O", 0.403, 0.3572, 0.9693], ["O", 0.8728, 0.9652, 0.9173], ["Sm", 0.4162, 0.3052, 0.5726], ["O", 0.1357, 0.4202, 0.8133], ["O", 0.6084, 0.316, 0.6261], ["O", 0.5003, 0.8491, 0.8158], ["O", 0.649, 0.0401, 0.0806], ["O", 0.034, 0.6659, 0.1129]]}, "structure_after_r2scan": {"lattice_angstrom": [[11.687, -0.273, 0.115], [-0.273, 11.688, 0.39], [0.115, 0.39, 11.569]], "sites_fractional": [["O", 0.8895, 0.2741, 0.8093], ["Sm", 0.3751, 0.4612, 0.1101], ["O", 0.6182, 0.7375, 0.2521], ["O", 0.5999, 0.082, 0.8236], ["Sm", 0.9912, 0.425, 0.6995], ["O", 0.8775, 0.5825, 0.6274], ["O", 0.2276, 0.6918, 0.801], ["O", 0.9051, 0.6666, 0.3493], ["O", 0.3363, 0.8423, 0.0962], ["O", 0.0023, 0.7573, 0.8692], ["O", 0.7784, 0.7326, 0.985], ["O", 0.9116, 0.5132, 0.8615], ["O", 0.9204, 0.8677, 0.4943], ["Sm", 0.7602, 0.8023, 0.3562], ["Sm", 0.5121, 0.9033, 0.1871], ["Sm", 0.7877, 0.0799, 0.1926], ["O", 0.7803, 0.4279, 0.4119], ["Sm", 0.6162, 0.3758, 0.2994], ["O", 0.3758, 0.124, 0.9269], ["O", 0.172, 0.9609, 0.5102], ["Sm", 0.8804, 0.2653, 0.4291], ["Sm", 0.2715, 0.2797, 0.8537], ["Sm", 0.0476, 0.9729, 0.319], ["Sm", 0.1746, 0.4279, 0.3955], ["O", 0.3102, 0.1746, 0.6899], ["Sm", 0.7114, 0.2237, 0.7519], ["O", 0.2732, 0.5882, 0.3304], ["O", 0.5094, 0.531, 0.2228], ["O", 0.7244, 0.2081, 0.3184], ["O", 0.2703, 0.2787, 0.4654], ["Sm", 0.522, 0.1894, 0.0261], ["Sm", 0.9134, 0.5201, 0.2263], ["O", 0.4913, 0.9648, 0.5744], ["Sm", 0.2538, 0.0175, 0.0671], ["O", 0.7498, 0.8512, 0.7268], ["O", 0.2397, 0.3495, 0.222], ["Sm", 0.3485, 0.2021, 0.2887], ["Sm", 0.8741, 0.9749, 0.6373], ["O", 0.3838, 0.8182, 0.3302], ["O", 0.4862, 0.3006, 0.1772], ["O", 0.8776, 0.9118, 0.222], ["O", 0.7487, 0.4699, 0.1395], ["Sm", 0.6224, 0.0859, 0.4586], ["Sm", 0.0864, 0.575, 0.9508], ["O", 0.8976, 0.2013, 0.0639], ["O", 0.1814, 0.1028, 0.2382], ["Sm", 0.8355, 0.3726, 0.9884], ["Sm", 0.3435, 0.8756, 0.4944], ["Sm", 0.4724, 0.6404, 0.373], ["O", 0.4117, 0.0695, 0.1679], ["O", 0.6422, 0.6972, 0.4913], ["Sm", 0.0679, 0.2564, 0.1663], ["O", 0.5254, 0.4667, 0.4597], ["Sm", 0.3828, 0.7483, 0.9417], ["Sm", 0.5738, 0.7752, 0.6555], ["O", 0.0265, 0.2828, 0.5681], ["Sm", 0.9407, 0.8247, 0.0586], ["O", 0.2563, 0.6093, 0.0493], ["Sm", 0.8232, 0.6745, 0.8079], ["Sm", 0.6929, 0.5199, 0.5559], ["O", 0.1409, 0.1783, 0.9854], ["O", 0.0373, 0.0344, 0.7249], ["Sm", 0.6738, 0.9173, 0.9188], ["O", 0.0047, 0.4266, 0.0735], ["Sm", 0.9896, 0.6833, 0.5068], ["Sm", 0.158, 0.1456, 0.5799], ["Sm", 0.6306, 0.6378, 0.0922], ["Sm", 0.1351, 0.8581, 0.7684], ["Sm", 0.5367, 0.4547, 0.8344], ["O", 0.3819, 0.4254, 0.7182], ["O", 0.5004, 0.2184, 0.4207], ["O", 0.0093, 0.3797, 0.316], ["O", 0.9555, 0.1337, 0.3129], ["Sm", 0.9775, 0.128, 0.9002], ["O", 0.3929, 0.7071, 0.5764], ["O", 0.6576, 0.9639, 0.3303], ["Sm", 0.4215, 0.0247, 0.7747], ["O", 0.5529, 0.8063, 0.032], ["O", 0.1073, 0.889, 0.1569], ["O", 0.7749, 0.128, 0.5782], ["O", 0.645, 0.6066, 0.7373], ["Sm", 0.2686, 0.5692, 0.6754], ["O", 0.6561, 0.3204, 0.9132], ["O", 0.4928, 0.5814, 0.9673], ["O", 0.2631, 0.9244, 0.8731], ["O", 0.1178, 0.5443, 0.5573], ["Sm", 0.2109, 0.7207, 0.1921], ["O", 0.4042, 0.353, 0.9571], ["O", 0.8681, 0.9743, 0.9424], ["Sm", 0.4369, 0.3188, 0.5679], ["O", 0.1471, 0.4379, 0.8047], ["O", 0.6129, 0.3545, 0.6626], ["O", 0.4987, 0.8516, 0.8083], ["O", 0.6413, 0.0368, 0.0732], ["O", 0.0273, 0.6589, 0.1192]]}, "run_times": ["r²SCAN and HSE06 on the channel's crystal in our DFT code (4 atoms): 11 s on 16 vCPUs (Intel Xeon).", "melt, quench and vibrations of the glass with PET-MAD, 6 runs (95 atoms): 1,280 to 1,773 s each on 4 vCPUs (AMD EPYC).", "r²SCAN relaxation of the glass in our DFT code, 6 runs (95 atoms): 160 to 521 s each on 16 vCPUs (AMD EPYC, Intel Xeon).", "levels of the glass in our DFT code, once with HSE06 and twice with dielectric-dependent PBE0, 6 runs (95 atoms): 225 to 435 s each on 16 vCPUs (AMD EPYC, Intel Xeon).", "melt and quench of the insulator on the channel with PET-MAD, 10 runs (277 atoms): 1,149 to 1,842 s each on 16 vCPUs (AMD EPYC).", "r²SCAN relaxation of the stack in our DFT code, 10 runs (367 atoms): 485 to 1,009 s each on 16 vCPUs (AMD EPYC, Intel Xeon)."]}